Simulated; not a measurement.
{"formula": "KTmS2", "space_group": "R-3m", "property": "refractive index and optical absorption", "method": {"name": "r²SCAN by independent particles, moved to HSE06's gap, without excitons, local fields, phonons or spin–orbit coupling", "program": "our DFT code"}, "notes": ["The 4f electrons of Tm are held in the core, so every transition from or to them is missing, and the real crystal can absorb light below these onsets.", "The onsets share the error of HSE06's gap. In our tests on six semiconductors with 4f electrons in the core, HSE06's gap was narrower than the measured one, mostly an edge of absorption, by 0.35 eV on average and by up to 0.6.", "Coordinates of k are in the reciprocal axes of the conventional cell.", "The remaining notes are on the crystal's structure and ground state.", "Tm is calculated as trivalent, with its 4f electrons held in the core, so their moment and levels are left out. Its PAW file is pslibrary's, regenerated with an added f projector that was set by agreement with VASP.", "The gap in r²SCAN is usually too narrow, but the 4f levels that are left out, above all Pr's and Tb's, can really lie inside a wide gap, and make the real one narrower still."], "structure": {"cell": {"a": 3.977, "c": 21.913}, "sites": [["K", "3a", 0, 0, 0], ["Tm", "3b", 0, 0, 0.5], ["S", "6c", 0, 0, 0.2333]], "relaxed_in": "r²SCAN", "starting_structure": "a measured one from the Crystallography Open Database"}, "values": {"refractive_index_at_long_wavelengths": 2.13, "electronic_permittivity": 4.53, "refractive_index_at_589_nm": 2.22, "refractive_index_at_589_nm_by_polarisation": {"across c": 2.26, "along c": 2.14}, "birefringence_at_long_wavelengths": 0.093, "birefringence_at_589_nm": 0.116, "abbe_number": 17, "onset_of_direct_absorption_at_1_per_μm_eV": 4.18, "onset_above_band_gap_eV": 0.86, "onset_of_direct_absorption_at_10_per_μm_eV": 4.22, "direct_absorption_at_589_nm_per_μm": 0, "efficiency_of_an_ideal_solar_cell_0.5_μm_thick_by_direct_absorption_percent": 0.0}, "ground_state": {"method": "r²SCAN", "program": "our DFT code", "energy_above_hull_meV_per_atom": 0, "magnetic_order_without_4f_moments": "none"}, "notes_on_the_results": {"notes": ["Every transition is moved up by 0.63 eV, which makes the least direct gap 4.18 eV, as in HSE06. The band gap in HSE06 is 3.32 eV, and without phonons nothing is absorbed between the two.", "The transition across r²SCAN's least direct gap, at the zone-boundary point k = (0, 0.5, 1), is allowed: its Kane energy 2|p|²/m is 2.50 eV, as a mean over polarisations (3.8 across c and 0.00 along c). Another strong transition lies only 0.04 eV higher, and isn't counted.", "Up to 11 eV, the mean ε₂, smoothed, has peaks of 7.4 at 4.8 eV, 7.7 at 7.4 eV and 7.3 at 8.5 eV."], "on_the_method": {"known_error": "We have no test with 4f electrons held in the core, and in our tests on 54 other crystals with direct gaps over 1.2 eV, it missed the refractive index measured below the gap by 3% on average."}}, "run_times": {"this_property": ["Our DFT code, HSE06 single point with band energies (4 atoms, 108 k-points, bands at 3 k-points): 21 s on 16 vCPUs (AMD EPYC).", "Our DFT code, r²SCAN single point with independent-particle optics, 2 runs (4 atoms, 196 k-points): 5 s (1 k-point for the optics, 15 empty bands) and 30 s (24 empty bands) on 4 vCPUs (AMD EPYC).", "Together these used 7.9 vCPU-minutes."]}}